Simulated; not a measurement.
{"fragment": "MoI4", "formula": "MoI4", "covered_by": "I*, 6 in the cell, or 5.3 a nm²", "face": "Mo(110)", "about": "Part of a network of reactions for the thermal atomic layer deposition of Mo on itself. The slab was cut from the crystal at rev-vdW-DF2's lattice (a = 3.149 Å), and is 6.7 Å thick, with its lowest 50% of atoms held. In rev-vdW-DF2's tests of this slab with Cl, CO and an adatom, a finer k-mesh than the energies' moved an energy of adsorption by up to 0.03 eV (1.5%), a wider cell (where the site was the same) by 0.02 eV (0.8%), and more held layers by 0.02 eV (0.9%), where the percentages are of those energies' mean size. ", "method": "Plane-wave PAW DFT in our DFT code. rev-vdW-DF2 made the structures and vibrations, from starts that learned potentials proposed, and r²SCAN+rVV10, optB88-vdW and RPBE are single points on those structures. optB88-vdW is close kin to rev-vdW-DF2, so their agreement shows little. RPBE has no dispersion, so it binds large fragments too weakly, to the slab and to each other. A star marks what is adsorbed. Energies are electronic, with no zero-point energy unless they say so. PET-MAD ran with D3 dispersion. The slab is Mo64, with its lowest 32 atoms held, in a cell of 1.12 nm² by 27.5 Å, with a dipole correction. Its k-mesh is 2×2 shifted for structures and 3×3 for energies, which are extrapolated from a Gaussian smearing of 0.2 eV. Each energy had a search for lower electronic states. rev-vdW-DF2's also tested for a magnet, and the other methods have spin only where it found one. In a bond or a structure the slab's atoms are marked (s) and the layer's (l), and z is from the slab's highest atom under the layer alone. Atoms count as bonded within 1.22 times the sum of their covalent radii plus 0.1 Å, and hollows of different stacking aren't told apart. Wavenumbers are with the slab held still, so by the reduced mass the stretch of a bond to one of its atoms is too low, by up to about half where that atom is much the lighter. The layer is held still too, so the stretch of a heavy atom's bond to one of its light atoms can be several times too low. The layer's copies are spectators, and whatever the equation names is added to them. Every structure has that same count, which stay whole on the slab but are arranged anew, and its energy is taken against the layer alone, as its own search arranged it, which needn't be the lowest way. What is added can squeeze the spectators into the rest of a small cell, which can cost more than on a wide face at this coverage. Only a metal atom that is added, bare or in a complex, may bond to spectators, and not if one of its ligands is their like. Any other bond to one counts as another species, and so as another step. Whether such a layer would form, or last at a process's temperature, isn't tested here.", "the_layer_alone_in_rev-vdW-DF2": {"copies_by_their_bonds": {"I to 3 Mo": 6}}, "known_errors": ["Against 9 binding energies of H, O and small molecules on Ru, Rh and Ir, derived from measurements, the mean absolute error was 0.33 eV (29% of the mean size) in rev-vdW-DF2, 0.49 (43%) in r²SCAN+rVV10, 0.33 (29%) in optB88-vdW and 0.29 (25%) in RPBE. In rev-vdW-DF2, all of them were too strong. RPBE's error is mostly that of NH₃ and two alkanes, which it binds too weakly or not at all. In rev-vdW-DF2, 7 differences between them of over 0.2 eV (0.61 on average) were 25% off, and 100% had the right sign. So rev-vdW-DF2 missed our pass mark (0.2 eV and 25%, with differences under 50% off and 85% right in sign). Trends between faces are barely tested. No measured case had a halogen, a precursor or a large ligand, or was on Mo or a compound.", "In all 26 whole reactions that were checked against tabulated enthalpies (of metal halides, carbonyls and RuO₄), all four methods put the way from the gaseous precursor to the film too far uphill, by a mean 1.6 to 1.9 eV a molecule (47% to 57% of the mean size). Their spread doesn't show this error, and how it's shared among the steps is unknown.", "That check is of clean faces. Among spectators only two values were checked, water's binding among O on Ru and CO's barrier to burning among O on Rh (with 0.44 of a layer, against the measured 0.5), and the mean absolute error was 0.18 eV (20% of the mean size) in rev-vdW-DF2, 0.33 (37%) in r²SCAN+rVV10, 0.18 (21%) in optB88-vdW and 0.27 (30%) in RPBE. These are too few for a pass.", "A lower arrangement may exist. A fragment that is no step's reactant has seldom had such a start.", "Of 161 random states and tops on covered faces, a search twice as long from another seed found one lower by over 0.1 eV for 29 (18%), by 1.12 eV at most, and only a higher one for 25. It found one for 1 of the 2 that had none.", "In 14 random cases with no spin in the narrower cells, VASP's r²SCAN+rVV10 gave the saddles' heights over their two ends within 0.008 eV of this program's on average (1.0% of their mean size), and 0.04 eV at worst."], "search": "The learned potential PET-MAD relaxed 56 starts, and then 32 changes to the lowest. The starts brought the free molecule down onto the layer or into a hole in it, so a lower form may lie behind a barrier. Some were set aside, as it bonded to a spectator (26 starts). Another learned potential relaxed the lowest again. DFT relaxed 6 of the proposed structures.", "reaction": "MoI4(g) → MoI4*", "its_energy_eV": {"covered": {"rev-vdW-DF2": -0.58, "r²SCAN+rVV10": -0.69, "optB88-vdW": -0.74, "RPBE": 0.26, "range": "1.00 eV, 176% of their mean size (0.16 eV without RPBE)", "signs": "differ, but only by RPBE's"}}, "in_rev-vdW-DF2": {"bonded": "it lies clear of the slab", "bonds_to_the_slab_Å": "none, and the nearest contact is 5.21 Å", "own_bonds_Å": {"Mo1–I2": 2.6, "Mo1–I3": 2.58, "Mo1–I4": 2.6, "Mo1–I5": 2.59}, "bader_charge_e": -0.14, "bader_charges_e": {"Mo1": 1.06, "I2": -0.31, "I3": -0.29, "I4": -0.31, "I5": -0.3}, "work_function_eV": {"the_layer_alone": 4.17, "with_it": 4.58}, "moment_of_the_cell_μB": 2.09, "wavenumbers_cm-1": "9 10 15 18 20 22 33 35 41 46 47 150 242 244 255", "to_the_nearest_spectators_Å": ["I5–I(l) 4.06", "I5–I(l) 4.08", "I4–I(l) 4.12"], "structure_Å": "Mo1 0.00 0.00 6.25; I2 0.07 -2.46 5.44; I3 0.29 0.14 8.82; I4 -2.26 1.07 5.56; I5 1.93 1.23 5.04; I(l) -0.54 2.73 2.19; I(l) 4.92 1.19 2.26; I(l) -2.38 -1.40 2.27"}, "notes": ["On the clean face it relaxed to MoI2* + 2 I*."], "doubts": ["Some of these results are doubtful; see the notes after them."], "notes_on_the_results": {"doubts": ["In rev-vdW-DF2 5 of 6 starts of MoI4* didn't stay as they were. The lowest of those bonded to a spectator, or changed or pushed off one, 1.52 eV below the given state, which may be short-lived."]}, "run_times": ["a search for a fragment's layers with the learned potential PET-MAD (74 atoms): 528 s on 16 vCPUs (AMD EPYC).", "anneals by molecular dynamics, and relaxations with a learned potential, and not DFT (70 atoms): 91 s on one shared H100.", "relaxations with a learned potential, and not DFT, 2 runs (70 to 75 atoms): 1 to 3 s each on one shared H100.", "rev-vdW-DF2 relaxation of a slab in our DFT code, 10 runs (70 to 75 atoms): 46 to 2,048 s each on 16 vCPUs (AMD EPYC, Intel Xeon).", "rev-vdW-DF2 single point on a slab in our DFT code, with a search for lower electronic states, 4 runs (70 to 75 atoms): 26 to 677 s each on 16 vCPUs (AMD EPYC, Intel Xeon).", "a search for a fragment's poses with the learned potential PET-MAD (69 atoms): 410 s on 16 vCPUs (AMD EPYC).", "a search for a fragment's poses among spectators with the learned potential PET-MAD (75 atoms): 189 s on 16 vCPUs (AMD EPYC).", "r²SCAN+rVV10 single point on a slab in our DFT code, with a search for lower electronic states, 2 runs (70 to 75 atoms): 209 to 473 s each on 16 vCPUs (AMD EPYC).", "optB88-vdW single point on a slab in our DFT code, with a search for lower electronic states, 2 runs (70 to 75 atoms): 52 to 284 s each on 16 vCPUs (AMD EPYC).", "RPBE single point on a slab in our DFT code, with a search for lower electronic states, 2 runs (70 to 75 atoms): 98 to 483 s each on 16 vCPUs (Intel Xeon).", "rev-vdW-DF2 force constants of an adsorbate by finite differences in our DFT code (75 atoms): 979 s on 16 vCPUs (AMD EPYC)."]}